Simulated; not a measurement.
{"formula": "Ca2Ti3O8", "space_group": "C2/m", "property": "point defect", "of": {"defect": "Nb on Ti's site", "site": ["Ti", "4h", 0, 0.2662, 0.5]}, "method": {"name": "r²SCAN supercell at one k-point, searched from several starting structures in PBEsol, relaxed in VASP, given its energies by single points in our DFT code, corrected for its size, and set against HSE06's band edges", "program": "VASP 6.6.1 for the supercells' structures, with our DFT code for their energies, our DFT code for the band edges and the permittivity, and pydefect 0.10.1 for the correction", "known_error": "Twenty donors' levels were 0.15 eV from measured ones on average, but the seven deeper than 0.1 eV were 0.4 off and the worst 1.4; formation energies were 0.5 eV off for Schottky and Frenkel pairs, nearly all in halides, and a like calculation of neutral oxygen vacancies was 0.8 eV off. All those tests but the oxygen vacancies' had VASP's energies for the supercells, and not our DFT code's. The cells weren't relaxed again in our DFT code, which would usually change the energies only slightly. A capture's relaxation and emission peak are more sensitive to that."}, "notes": ["Charges from +1 to −1 were calculated, in a supercell of 78 atoms whose images lie 10.1 Å apart. There, at one mean-value k-point, away from Γ, VASP relaxed eleven defect structures with PBEsol, and then, with r²SCAN, the best at each charge that the defect held. A relaxation stops, often at its first step in the second functional, once it is predicted to gain under 4 meV more in the first or 8 meV in the second, and that gain is counted. One that runs out of steps may have up to 50 meV left. The size correction (after Kumagai and Oba) uses a static permittivity of 11 to 65 by axis. Of two sites it is on the one that is lowest at a charge of +1, by 0.02 eV in PBEsol. Its other charges were started only there, and on another site its levels may differ.", "Only the nearest neighbours are listed, so longer bonds may be left out. In such a compound of Ti, HSE06's gap may be too wide as well as too narrow, and the levels' depths err with it. The edges' error also passes into the formation energies of charged states, and of those with a shallow or localised carrier.", "The remaining notes are on the crystal's structure and ground state.", "In a wide-gap oxide of Ti, V, Nb, Ta, Mo or W, the gap in r²SCAN is typically 0 to 15% below the measured edge of absorption, by our tests."], "caution": "Some of these results are doubtful; see the notes after them.", "values": {"host_band_gap_eV": 4.42, "stable_charges": [1, 0], "further_charges_may_be_stable": true, "transition_levels": [{"charges": "+1/0", "above_valence_band_eV": 3.71, "below_conduction_band_eV": 0.71, "kind": "electron localised at the defect"}], "formation_energy_with_fermi_level_at_valence_band_top_eV": {"+1": -3.5, "0": 0.21}, "formation_energy_with_fermi_level_in_mid_gap_eV": -1.29, "growth_for_these_energies": {"favours_the_defect": "most", "chemical_potentials_from_elements_at_0_K_eV": {"Nb": -0.9, "Ti": -2.38}, "in_equilibrium_with": ["the phases into which the crystal would decompose, in its place", "solid CaTi₂O₅ (structure by analogy)", "solid CaNb₂O₆ from the Materials Project", "solid CaNb₂O₄ from the Materials Project"]}, "unpaired_electrons": {"+1": 0, "0": 1}, "capture_of_a_carrier": {"charge_before": 0, "captures": "hole", "zero_phonon_line_eV": 3.71, "relaxation_energy_eV": 0.97, "mean_phonon_energy_meV": 68, "huang_rhys_factor": 14.4, "classical_barrier_to_nonradiative_capture_eV": 1.92, "emission_peak_if_radiative_eV": 2.74, "emission_width_at_300_K_eV": 0.65}}, "structure": {"cell": {"a": 11.134, "b": 6.07, "c": 5.05, "beta": 110.51}, "sites": [["Ca", "4i", 0.2747, 0, 0.8382], ["Ti", "2a", 0, 0, 0], ["Ti", "4h", 0, 0.2662, 0.5], ["O", "4i", 0.0994, 0, 0.4054], ["O", "4i", 0.3965, 0, 0.548], ["O", "8j", 0.1037, 0.2201, 0.8933]], "relaxed_in": "r²SCAN", "starting_structure": "a calculated one from the Materials Project"}, "ground_state": {"method": "r²SCAN", "program": "our DFT code", "energy_above_hull_meV_per_atom": 9, "magnetic_order": "none"}, "notes_on_the_results": {"notes": ["Aligned by the mean electrostatic potential, HSE06's valence-band top lies 0.67 eV below r²SCAN's, and its conduction-band bottom 0.53 eV above r²SCAN's, whose gap is 3.22 eV with the supercell's settings. Unless it is said below, a deep level stays put while those edges move, so its depth changes by that edge's shift.", "The formation energies and levels are from single points in our DFT code with r²SCAN, at the same k-point, on the structures that VASP relaxed: the perfect cell's and the defect's at a charge of +1, and also as the trapped electron distorts it. The elements' energies are our DFT code's too, as the chemical potentials are. The structures, the spins, the orbitals that decide which states count and the relaxation that follows a capture are VASP's. So are r²SCAN's own gap and band edges above, and the energy by which the perfect crystal traps a carrier, which therefore compares only roughly with the energies here.", "At the level (+1/0) the electron is localised on and around one Ti (one with 6 O neighbours). Its energy is taken from the orbital that it fills, in the distorted cell with that orbital empty, since r²SCAN would spread it out, and moves with the conduction-band bottom from r²SCAN to HSE06. It isn't known whether the defect can turn negative, since no starting structure put a second electron into the first one's distortion.", "At a charge of +1, it has 6 O at 1.94 to 2.13 Å, where Ti had 6 O at 1.90 to 2.11 Å. At a charge of 0 the defect has the localised electron. 53% of its orbital is on one Ti, with 27% on one Nb nearby. The Ti's 6 bonds to O, of 1.93 to 2.01 Å, lengthen by between 0.00 and 0.14 Å.", "These energies put the crystal 9 meV per atom above its competing phases of other formulas, which is within the functional's error, so it is taken as level with them, which narrows the chemical potentials' range or fixes them.", "At a charge of 0 the defect can capture a hole from the valence-band top, which frees 3.71 eV. The atoms then move, by 1.5 amu^½ Å in mass-weighted distance, and give 0.97 eV to phonons, so the emission peaks at 2.74 eV. Of that relaxation, 0.38 eV is the correction for the cell's size, mostly for the ions' polarisation beyond it. The motion and its forces are only those within the cell. By the forces that set off that motion, the phonons' mean energy is 68 meV, and so the Huang–Rhys factor is 14. That makes the band 0.60 eV wide at half its height in the cold, and 0.65 eV at 300 K. The two states' parabolas cross 1.9 eV up, which is the classical barrier to capture without light. Any error in HSE06's gap passes into these energies. Stiff modes rule the phonons' mean energy, so the Huang–Rhys factor is a lower bound. This isn't the light of a transition within Nb's own d or f shells, which wasn't calculated. The hole is taken from its band's edge, though by this method it first traps itself in this crystal, by 0.71 eV, which would lower the zero-phonon line by as much. In our tests in GaN, this method's emission peaks were 0.15 to 0.9 eV too low.", "Where Nb has a partly filled d or f shell, its levels are less sure, since r²SCAN misplaces such a shell. At a charge of −1 the extra electrons spread widely from each of the search's usual starting structures that settled in PBEsol, whose conduction band lies too low. So four distorted starting structures were relaxed again at a k-point where that band lies 0.12 eV higher. None gave a settled structure with those electrons localised in the gap. A DX centre isn't ruled out.", "By this method an electron also traps itself in the perfect crystal, by 0.53 eV, so no more than the rest of its depth binds it to the defect.", "O₂ is taken as no richer than at 1000 K and 1 bar, and all else is at 0 K. With the Fermi level less than 3.50 eV above the valence-band top its energy is below zero, so it would form until it had pushed the Fermi level back."]}, "run_times": {"this_property": ["Our DFT code, r²SCAN single point, 4 runs: from 7 s (13 atoms, 60 k-points) to 69 s (78 atoms, 1 k-point, charged cell) on 4 vCPUs (Intel Xeon), summing to 2.8 min.", "Our DFT code, HSE06 single point with band energies (13 atoms, 32 k-points, bands at 7 k-points): 51 s on 16 vCPUs (AMD EPYC).", "Our DFT code, r²SCAN single point with band energies, 2 runs (13 atoms, 135 k-points): 11 s (bands at 4 k-points) and 24 s (bands at 16 k-points) on 4 vCPUs.", "Our DFT code, r²SCAN DFPT Γ-point phonons, permittivity and Born charges with their ground state (13 atoms, 60 k-points, further k-points of its own for the field's response): 38 s on 4 vCPUs (AMD EPYC 9R45).", "pydefect, finite-size charge corrections, 19 runs: 2 to 4 s each on 4 vCPUs, summing to 53 s.", "Its runs, timed or not, include those on the perfect crystal, and any on an element, but not those behind its hull of competing phases."]}}